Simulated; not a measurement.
{"formula": "Ca2La3NpN6", "space_group": "P-1", "property": "Mössbauer parameters", "of": {"nucleus": "237Np"}, "method": {"name": "r²SCAN", "program": "dft", "known_error": "In our tests its isomer shifts missed 6 measured ones by 6 mm/s on average, of a range of 92."}, "notes": ["The parameters are for atoms at rest. They are calculated with harder PAW data than usual. Velocities are for the γ ray of 59.54 keV. The coupling is eQVzz, for the ground level's tabulated quadrupole moment Q of +3886 mb (Stone, IAEA, INDC(NDS)-0833, 2021).", "The isomer shift is against NpAl₂, from the density at the nucleus by a straight line that is fitted to the measured shifts of 6 sites. So few sites, of which only one is in a metal, make the known error itself unsure. The one of Np(VI) was missed by 16 mm/s when it was left out of the fit. We haven't compared this nucleus's calculated couplings with measured ones.", "Spin–orbit coupling is left out, which can move the gradients at and beside Np. In our tests it moved some heavy elements' by next to nothing, and Bi's in Bi₂Se₃ by over half.", "The gradients are those of the magnetic state, whose order, uneven filling of the orbitals or slight distortion can give a site a gradient or an asymmetry that the structure's symmetry forbids.", "The remaining notes are on the crystal's structure and ground state.", "A partly filled 5f shell has several states in r²SCAN, and a calculation can end in one that is up to 0.1 eV per atom above the lowest, with another gap and another ranking of the magnetic orders. In our tests, r²SCAN's volumes for metals with moments on uranium, plutonium or americium ran from 6% too small to 15% too large. An order of the 5f electrons can distort a crystal far more here than it really does: in our tests it strained a cubic one by 3.5%.", "The ground state's moments on neptunium are the spins alone, without the orbital moments that spin–orbit coupling brings. The real moments on neptunium, and their order, may be quite different, and in many such metals they vanish.", "DFT can miss strong correlation in the 5f bands of neptunium, so the real states at the Fermi level may be quite different.", "r²SCAN can give a metal moments that are too large, or that the real one lacks, and can choose the wrong order."], "caution": "The crystal's structure or ground state is in some doubt; see the notes after the results.", "structure": {"cell": {"a": 6.21, "b": 6.286, "c": 6.295, "alpha": 70.46, "beta": 60.47, "gamma": 80.17}, "sites": [["Ca", "2i", 0.3301, 0.5, 0.839], ["La", "1a", 0, 0, 0], ["La", "2i", 0.3313, 0.001, 0.3303], ["Np", "1g", 0, 0.5, 0.5], ["N", "2i", 0.0012, 0.247, 0.2722], ["N", "2i", 0.2752, 0.2928, 0.5709], ["N", "2i", 0.3127, 0.7505, 0.1088]], "relaxed_in": "r²SCAN", "starting_structure": "a calculated one from the Alexandria database"}, "values": {"sites": {"Np": {"isomer_shift_mm_per_s": -28, "quadrupole_coupling_mm_per_s": null}}}, "ground_state": {"method": "r²SCAN", "program": "dft", "energy_above_hull_meV_per_atom": 39, "magnetic_order": "ferromagnetic", "kind_of_order_is_decided_in_this_method": false}, "notes_on_the_results": {"notes": ["At Np the calculation gives a quadrupole coupling eQVzz of +28.69 mm/s, from Vzz = +14.7 at 35° to its shortest bond (to N) and η = 0.80, with Vzz in 10²¹ V/m².", "No quadrupole coupling is given as a value, since the f shell may be partly filled, and this calculation can't be relied on for which of its orbitals are filled.", "No hyperfine field is given, since at Np it usually comes mostly from the 5f electrons' orbital moment, which needs spin–orbit coupling.", "The remaining notes are on the crystal's structure and ground state.", "The crystal's relaxation began in space group C2/m with 12 atoms in the primitive cell, and didn't keep that symmetry.", "The magnetic order is undecided, since the lowest states are too close to rank with confidence.", "The ground state's bands, in r²SCAN, touch or overlap only slightly, and that functional can close a real gap."]}, "run_times": {"this_property": ["r²SCAN single point with electric field gradients (24 atoms, 500 k-points, spin-polarised, 800 eV cutoff): 13 min on 32 vCPUs (Intel Xeon).", "r²SCAN single point with electric field gradients (24 atoms, 256 k-points, spin-polarised, 800 eV cutoff): 15 min on 16 vCPUs (Intel Xeon).", "Together these used 11 vCPU-hours."]}}